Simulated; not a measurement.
{"formula": "MgPt", "space_group": "Pm-3m", "property": "plasma frequency and Fermi velocity", "method": {"name": "r²SCAN", "program": "The DFT code and BoltzTraP2 26.3.1", "known_error": "In our tests on 28 metals, its plasma frequencies missed the measured ones by 13% in the median and were mostly too high, most of all in the magnets Fe and FeSn, at 1.7 and 2.6 times the measured."}, "notes": ["BoltzTraP2 interpolated the bands from 3795 irreducible k-points. The sums over the Fermi surface are at 300 K, without spin–orbit coupling. The plasma frequency is Drude's, unscreened. All electrons are taken to have one mean free path λ, which isn't calculated. Correlations that make electrons heavier are left out."], "values": {"plasma_frequency_eV": 7.54, "rms_fermi_velocity_1e5_m_per_s": 8.56, "resistivity_times_mean_free_path_1e-16_ohm_m2": 7.96}, "structure": {"cell": {"a": 3.137}, "sites": [["Mg", "1a", 0, 0, 0], ["Pt", "1b", 0.5, 0.5, 0.5]], "relaxed_in": "r²SCAN", "starting_structure": "a calculated one from the Open Quantum Materials Database"}, "ground_state": {"method": "r²SCAN", "program": "dft", "energy_above_hull_meV_per_atom": 31, "magnetic_order": "none"}, "notes_on_the_results": {"notes": ["On their own k-mesh, these sums have 0.46 states per eV and atom at the Fermi level.", "The remaining notes are on the crystal's structure and ground state.", "The crystal lies 31 meV per atom above another structure of this formula, one built by analogy with a form of PtZn, in space group P4/mmm."]}, "run_times": {"this_property": ["r²SCAN single point with band energies, 9 runs (2 atoms, 1,372 k-points): from 6 s (bands at 110 k-points) to 22 s (bands at 3,795 k-points) on 4 vCPUs (Intel Xeon), summing to 90 s.", "BoltzTraP2, band interpolation and Boltzmann transport, 4 runs (2 atoms, 2 bands): from 6 s (110 irreducible k-points) to 54 s (1,360 irreducible k-points) on 4 vCPUs (AMD EPYC), summing to 86 s.", "BoltzTraP2, band interpolation and Boltzmann transport (2 atoms, 2 bands, 3,795 irreducible k-points): 2.4 min on 32 vCPUs (AMD EPYC).", "Together these used 87 vCPU-minutes."]}}